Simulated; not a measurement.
{"material": "amorphous Ga₀.₆Zr₀.₄O₁.₇ on GaN", "family": "amorphous insulators on GaN and silicon carbide", "design": {"channel": "GaN", "host": "Ga", "guest": "Zr", "share": 0.4, "nitrogen": 0}, "what": "one cell of amorphous Ga₀.₆Zr₀.₄O₁.₇", "formula": "Ga24Zr16O68", "method": "Quenched from the melt with the learned potential PET-MAD, which also gave the vibrations, and relaxed with its cell in r²SCAN (our DFT code). The gap with vibrations is from one snapshot, so its difference from the gap at rest is noisy. A gap is at Γ. It passes over one filled level for every 20 anions, and up to as many empty ones that are spread over fewer than ten atoms. The optical permittivity is from r²SCAN in VASP.", "check_against_measurements": {"summary": "Barriers for holes were compared with 18 photoemission values from three groups, mostly of simple oxides on GaN. A change of insulator within one group's values was 0.63 eV off, against 1.03 eV for predicting no change, but among the metal oxides alone it was hardly better than predicting no change. Barriers for electrons failed the same check (1.6 eV off, no better than no change), and oxynitrides, the interface's own dipole and the other properties are unchecked.", "properties": {"barrier for holes": {"bar": "missed, with an error in a change of 0.63 eV, where 0.5 was allowed and predicting no change gives 1.03", "least_change_taken_as_resolved": "0.65 eV"}}, "failed": {"barrier for electrons": "an error in a change of 1.63 eV, against a bar of 0.50 and 1.60 for predicting no change"}}, "known_limit": "Against 12 measured cases on GaN and SiC, ten of this method's conduction edges were within about 0.8 eV, as often high as low. MgO's was about 3 eV too low, and that of an oxide of Al and Ti 1.5 eV too high. So a change in the barrier for electrons between insulators was no better than predicting none.", "caveats": ["By our own rule, a cell is partly crystallised if its cations' strongest Bragg peak is over half a perfect crystal's. Glassy ones have 0.15 to 0.4 of it, and some lie between.", "The hybrid's gaps of these glasses can miss those of real films by about 2 eV either way. Silica's is 9.9 eV against a measured 8.9 (Afanas'ev and Stesmans, 2000), and MgO's barriers on GaN are 2.3 eV for holes and 0.1 for electrons, against a measured 1.2 and 2.8 (Supardan and colleagues, 2019)."], "quench_ps": 13.8, "partly_crystallised": false, "density_g_cm3": 4.818, "optical_permittivity_zz": 3.676, "gap_ev": {"r2scan": 3.516, "hse06": 4.628, "dielectric_dependent_pbe0": 5.587, "dielectric_dependent_pbe0_with_vibrations": 5.335}, "cations": {"Ga": {"anions_around": 4.458, "median_bond_angstrom": 1.888}, "Zr": {"anions_around": 6.125, "median_bond_angstrom": 2.127}}, "largest_force_left_ev_angstrom": 0.05, "structure_from_learned_potential": {"lattice_angstrom": [[11.353, 0.0, 0.0], [0.0, 11.353, 0.0], [0.0, 0.0, 11.353]], "sites_fractional": [["Ga", 0.4658, 0.3627, 0.1774], ["O", 0.41, 0.5021, 0.2587], ["O", 0.8177, 0.3679, 0.0193], ["Ga", 0.3662, 0.7314, 0.9051], ["Zr", 0.8628, 0.1276, 0.5301], ["O", 0.467, 0.0693, 0.2316], ["O", 0.0332, 0.7312, 0.1589], ["Zr", 0.2287, 0.4346, 0.2899], ["O", 0.371, 0.4251, 0.7756], ["O", 0.6333, 0.5251, 0.9236], ["O", 0.1272, 0.4944, 0.7048], ["O", 0.8456, 0.5175, 0.4868], ["O", 0.4142, 0.6811, 0.4071], ["O", 0.5692, 0.2855, 0.2827], ["Zr", 0.9413, 0.8271, 0.5875], ["Ga", 0.9326, 0.6464, 0.0637], ["Zr", 0.6029, 0.6193, 0.0696], ["O", 0.8807, 0.2245, 0.6968], ["Ga", 0.6849, 0.3995, 0.2782], ["Ga", 0.346, 0.3439, 0.9224], ["O", 0.8569, 0.9262, 0.0319], ["Ga", 0.3251, 0.1303, 0.2112], ["Ga", 0.0591, 0.6909, 0.3205], ["Zr", 0.5409, 0.4969, 0.7567], ["O", 0.661, 0.7747, 0.9725], ["O", 0.0215, 0.994, 0.5669], ["O", 0.4243, 0.6631, 0.0504], ["Zr", 0.0628, 0.1427, 0.2452], ["O", 0.5633, 0.8836, 0.6943], ["O", 0.6173, 0.5113, 0.3745], ["O", 0.22, 0.0862, 0.3323], ["O", 0.8375, 0.3719, 0.2765], ["Ga", 0.8264, 0.0917, 0.0467], ["Ga", 0.6249, 0.8212, 0.3444], ["O", 0.5226, 0.507, 0.5761], ["Zr", 0.1751, 0.95, 0.6433], ["O", 0.618, 0.4526, 0.1361], ["O", 0.1264, 0.7774, 0.5702], ["O", 0.9698, 0.652, 0.6597], ["Zr", 0.6577, 0.3367, 0.9619], ["Ga", 0.2714, 0.4492, 0.632], ["O", 0.5533, 0.7403, 0.2222], ["Ga", 0.2225, 0.923, 0.3427], ["Ga", 0.9005, 0.9226, 0.3372], ["Zr", 0.8462, 0.6355, 0.7757], ["Zr", 0.9512, 0.4105, 0.3957], ["O", 0.3509, 0.0561, 0.6665], ["Ga", 0.4118, 0.9299, 0.7418], ["O", 0.7255, 0.177, 0.4432], ["O", 0.2225, 0.5899, 0.1804], ["Zr", 0.6904, 0.5828, 0.5202], ["Ga", 0.7572, 0.8263, 0.1014], ["Ga", 0.4526, 0.5184, 0.4253], ["O", 0.4876, 0.6684, 0.8109], ["Ga", 0.5836, 0.8029, 0.8352], ["O", 0.479, 0.3199, 0.018], ["O", 0.2869, 0.1982, 0.8924], ["O", 0.6099, 0.3409, 0.7964], ["O", 0.2087, 0.7457, 0.351], ["O", 0.7471, 0.0462, 0.6602], ["O", 0.2804, 0.861, 0.1822], ["O", 0.8, 0.7982, 0.7011], ["O", 0.0439, 0.8485, 0.7537], ["O", 0.95, 0.7754, 0.4031], ["O", 0.3264, 0.2929, 0.23], ["O", 0.2881, 0.6214, 0.6194], ["O", 0.2508, 0.4133, 0.0262], ["O", 0.0761, 0.5344, 0.3561], ["O", 0.1972, 0.1167, 0.1067], ["O", 0.1434, 0.0753, 0.7703], ["Zr", 0.1081, 0.1212, 0.9462], ["O", 0.0482, 0.2843, 0.8769], ["O", 0.8229, 0.9385, 0.4893], ["Zr", 0.1452, 0.6771, 0.7223], ["Zr", 0.6222, 0.1099, 0.306], ["O", 0.1039, 0.9292, 0.9806], ["O", 0.7591, 0.8758, 0.2568], ["O", 0.7294, 0.1592, 0.9281], ["O", 0.2818, 0.8266, 0.7368], ["O", 0.9768, 0.1479, 0.0845], ["O", 0.0912, 0.3144, 0.2906], ["O", 0.6718, 0.7528, 0.4855], ["O", 0.3043, 0.4419, 0.4598], ["O", 0.9814, 0.2923, 0.5218], ["O", 0.0622, 0.939, 0.2583], ["O", 0.2157, 0.6662, 0.907], ["Ga", 0.8067, 0.1176, 0.792], ["Ga", 0.9653, 0.8897, 0.8965], ["O", 0.6986, 0.5758, 0.6992], ["O", 0.9144, 0.4636, 0.798], ["O", 0.202, 0.2932, 0.6494], ["O", 0.9248, 0.7221, 0.9183], ["Ga", 0.27, 0.1769, 0.7347], ["O", 0.0237, 0.5174, 0.0303], ["Ga", 0.1862, 0.5547, 0.0239], ["Ga", 0.9514, 0.3957, 0.9461], ["Zr", 0.0208, 0.3401, 0.6996], ["Ga", 0.2868, 0.7371, 0.5019], ["O", 0.5929, 0.96, 0.4257], ["O", 0.7839, 0.6614, 0.1248], ["O", 0.9341, 0.0503, 0.8703], ["O", 0.2908, 0.9048, 0.4915], ["Ga", 0.125, 0.8674, 0.1241], ["O", 0.9323, 0.0887, 0.3527], ["O", 0.4432, 0.88, 0.896], ["Zr", 0.3641, 0.7003, 0.227], ["Ga", 0.6751, 0.9186, 0.5726], ["O", 0.726, 0.1058, 0.1712]]}, "structure_after_r2scan": {"lattice_angstrom": [[11.454, 0.132, 0.003], [0.132, 11.331, 0.028], [0.003, 0.028, 11.211]], "sites_fractional": [["Ga", 0.4664, 0.3596, 0.1772], ["O", 0.4114, 0.5001, 0.2582], ["O", 0.8181, 0.3683, 0.017], ["Ga", 0.3607, 0.7362, 0.9028], ["Zr", 0.8608, 0.1301, 0.5284], ["O", 0.4703, 0.0698, 0.229], ["O", 0.0338, 0.7313, 0.1575], ["Zr", 0.2308, 0.4326, 0.291], ["O", 0.3734, 0.4216, 0.7735], ["O", 0.6295, 0.5271, 0.9252], ["O", 0.1249, 0.4946, 0.7065], ["O", 0.8483, 0.5119, 0.4935], ["O", 0.4145, 0.6781, 0.4082], ["O", 0.5668, 0.2844, 0.2879], ["Zr", 0.9441, 0.8299, 0.5848], ["Ga", 0.933, 0.6473, 0.0641], ["Zr", 0.6046, 0.6173, 0.0744], ["O", 0.8794, 0.2279, 0.6963], ["Ga", 0.6852, 0.3913, 0.281], ["Ga", 0.3471, 0.3397, 0.9212], ["O", 0.857, 0.9255, 0.0341], ["Ga", 0.3263, 0.1279, 0.2109], ["Ga", 0.0619, 0.69, 0.3204], ["Zr", 0.5401, 0.4993, 0.757], ["O", 0.6618, 0.7727, 0.9721], ["O", 0.0237, 0.9942, 0.5629], ["O", 0.4259, 0.6652, 0.0502], ["Zr", 0.0646, 0.1431, 0.2467], ["O", 0.5629, 0.8857, 0.6969], ["O", 0.6201, 0.5099, 0.3728], ["O", 0.2219, 0.084, 0.333], ["O", 0.8381, 0.3736, 0.2739], ["Ga", 0.8288, 0.0931, 0.0482], ["Ga", 0.6249, 0.8228, 0.3454], ["O", 0.5267, 0.5056, 0.5756], ["Zr", 0.1743, 0.9489, 0.6438], ["O", 0.6189, 0.447, 0.1362], ["O", 0.1281, 0.7762, 0.5716], ["O", 0.9692, 0.6558, 0.6598], ["Zr", 0.6589, 0.3365, 0.9624], ["Ga", 0.27, 0.4479, 0.634], ["O", 0.5534, 0.7415, 0.2238], ["Ga", 0.2213, 0.9209, 0.3434], ["Ga", 0.8989, 0.9247, 0.334], ["Zr", 0.8438, 0.6393, 0.7734], ["Zr", 0.9524, 0.41, 0.3919], ["O", 0.3452, 0.0545, 0.6622], ["Ga", 0.4105, 0.9308, 0.7407], ["O", 0.7258, 0.1843, 0.4409], ["O", 0.2245, 0.5887, 0.1803], ["Zr", 0.6925, 0.5804, 0.5188], ["Ga", 0.7553, 0.826, 0.0993], ["Ga", 0.4556, 0.5149, 0.4252], ["O", 0.4822, 0.671, 0.8094], ["Ga", 0.5774, 0.8019, 0.8388], ["O", 0.4801, 0.3175, 0.0163], ["O", 0.2863, 0.1957, 0.891], ["O", 0.6156, 0.3436, 0.7941], ["O", 0.2089, 0.7428, 0.3517], ["O", 0.7486, 0.0486, 0.6603], ["O", 0.28, 0.86, 0.1817], ["O", 0.7971, 0.8037, 0.6921], ["O", 0.0425, 0.85, 0.7541], ["O", 0.9515, 0.776, 0.4011], ["O", 0.3282, 0.2908, 0.2305], ["O", 0.2869, 0.6193, 0.6245], ["O", 0.2495, 0.4104, 0.0238], ["O", 0.0755, 0.5333, 0.3555], ["O", 0.1977, 0.1167, 0.1067], ["O", 0.1401, 0.0778, 0.768], ["Zr", 0.1081, 0.1215, 0.9464], ["O", 0.0475, 0.2854, 0.8754], ["O", 0.8244, 0.9416, 0.487], ["Zr", 0.142, 0.6754, 0.7255], ["Zr", 0.6222, 0.1081, 0.308], ["O", 0.1029, 0.9297, 0.98], ["O", 0.7573, 0.8764, 0.2557], ["O", 0.7279, 0.1601, 0.9302], ["O", 0.2817, 0.8267, 0.7437], ["O", 0.9775, 0.1487, 0.0856], ["O", 0.095, 0.3142, 0.291], ["O", 0.6754, 0.7509, 0.4844], ["O", 0.3064, 0.4422, 0.4613], ["O", 0.982, 0.2897, 0.5188], ["O", 0.0639, 0.939, 0.259], ["O", 0.2134, 0.6669, 0.9087], ["Ga", 0.8055, 0.122, 0.792], ["Ga", 0.9647, 0.8919, 0.8977], ["O", 0.6951, 0.583, 0.7006], ["O", 0.9119, 0.4678, 0.7969], ["O", 0.1983, 0.2947, 0.6462], ["O", 0.9234, 0.7232, 0.9165], ["Ga", 0.2658, 0.1767, 0.7319], ["O", 0.0241, 0.5169, 0.0307], ["Ga", 0.1851, 0.5529, 0.0243], ["Ga", 0.9509, 0.3975, 0.9458], ["Zr", 0.0176, 0.3418, 0.6967], ["Ga", 0.2871, 0.7327, 0.5038], ["O", 0.5964, 0.9612, 0.4299], ["O", 0.7847, 0.6602, 0.1249], ["O", 0.9328, 0.0539, 0.8728], ["O", 0.2903, 0.9004, 0.4928], ["Ga", 0.1256, 0.8656, 0.1239], ["O", 0.9309, 0.0903, 0.3491], ["O", 0.4402, 0.8832, 0.8987], ["Zr", 0.3651, 0.6988, 0.2264], ["Ga", 0.6824, 0.913, 0.5803], ["O", 0.7285, 0.111, 0.1735]]}, "run_times": ["r²SCAN and HSE06 on the channel's crystal in our DFT code (4 atoms): 11 s on 16 vCPUs (Intel Xeon).", "melt, quench and vibrations of the glass with PET-MAD, 6 runs (108 atoms): 845 to 2,530 s each on 4 vCPUs (AMD EPYC, Intel Xeon).", "r²SCAN relaxation of the glass in our DFT code, 6 runs (108 atoms): 100 to 278 s each on 16 vCPUs (AMD EPYC, Intel Xeon).", "levels of the glass in our DFT code, once with HSE06 and twice with dielectric-dependent PBE0, 6 runs (108 atoms): 224 to 487 s each on 16 vCPUs (AMD EPYC, Intel Xeon).", "melt and quench of the insulator on the channel with PET-MAD, 10 runs (293 atoms): 743 to 3,236 s each on 16 vCPUs (AMD EPYC, Intel Xeon).", "r²SCAN relaxation of the stack in our DFT code, 10 runs (383 atoms): 371 to 941 s each on 16 vCPUs (AMD EPYC, Intel Xeon)."]}